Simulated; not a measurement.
{"formula": "Ga7AlP8", "space_group": "F-43m", "property": "point defect", "of": {"defect": "P on Ga's site", "site": ["Ga", "4a", 0, 0, 0]}, "method": {"name": "HSE06 supercell at one k-point, with the atoms held where r²SCAN left them after a search in PBEsol, and corrected for its size", "program": "VASP 6.6.1, with our DFT code for the band gap and the permittivities, and pydefect 0.10.1 for the correction", "known_error": "This sort of defect wasn't checked systematically, but donors' levels deeper than 0.1 eV were 0.3 eV from measured ones on average, and anion vacancies' 0.5 eV."}, "notes": ["Only the nearest neighbours are listed, so longer bonds may be left out.", "The remaining notes are on the crystal's structure and ground state.", "The gap in r²SCAN is typically 20 to 30% too narrow, by our tests."], "structure": {"cell": {"a": 10.912}, "sites": [["Ga", "4a", 0, 0, 0], ["Ga", "24g", 0.0001, 0.25, 0.25], ["Al", "4b", 0.5, 0.5, 0.5], ["P", "16e", 0.375, 0.375, 0.375], ["P", "16e", 0.875, 0.875, 0.875]], "relaxed_in": "r²SCAN", "starting_structure": "an ordered model of a disordered alloy, made by putting other elements into a structure from the Materials Project or the Crystallography Open Database and relaxing it with the learned potential PET-OMat"}, "values": {"host_band_gap_eV": 2.27, "stable_charges": [2, 1, 0, -1], "transition_levels": [{"charges": "+2/+1", "above_valence_band_eV": 1.09, "below_conduction_band_eV": 1.18}, {"charges": "+1/0", "above_valence_band_eV": 1.37, "below_conduction_band_eV": 0.89}, {"charges": "0/-1", "above_valence_band_eV": 2.01, "below_conduction_band_eV": 0.26}]}, "ground_state": {"method": "r²SCAN", "program": "our DFT code", "energy_above_hull_meV_per_atom": 2, "magnetic_order": "none"}, "notes_on_the_results": {"notes": ["Charges from +2 to −2 were calculated, in a supercell of 64 atoms whose images lie 10.9 Å apart. There, at one mean-value k-point, away from Γ, VASP relaxed 16 defect structures with PBEsol, and then, with r²SCAN, the best at each charge that the defect held. A relaxation stops, often at its first step in the second functional, once it is predicted to gain under 4 meV more in the first or 8 meV in the second, and that gain is counted. One that runs out of steps may have up to 50 meV left. The size correction (after Kumagai and Oba) uses a static permittivity of 11.2. Of two sites it is on the one that is lowest at a charge of +2, by 0.04 eV in PBEsol. Its other charges were started only there, and on another site its levels may differ.", "VASP then ran HSE06 on five of the defect's structures and on the perfect cell, with the atoms held. Those are the states that were stable in r²SCAN or might become so, and the hybrid hasn't tested any other charge. The valence-band top is the perfect cell's highest level, moved by r²SCAN's step from its k-point to the true top, and the gap of 2.3 eV is HSE06's by our DFT code.", "As the Fermi level rises through the gap, the defect's charge goes from +2 to +1, then 0, then −1. (+2/+1) lies 1.09 eV above the valence-band top and 1.18 eV below the conduction-band bottom. (+1/0) lies 1.37 eV above the valence-band top and 0.89 eV below the conduction-band bottom. (0/−1) lies 2.01 eV above the valence-band top and 0.26 eV below the conduction-band bottom.", "Counting from the valence-band top, the study from r²SCAN's energies, in the same gap, has (+2/+1) at 0.95 eV; (+1/0) at 1.30 eV; (0/−1) at 1.95 eV.", "At a charge of +2, it has 4 P at 2.25 Å, where Ga had 4 P at 2.36 Å. At a charge of +1, with one unpaired electron and 71% of the atoms' spin on four P, it has 4 P at 2.28 to 2.33 Å, where Ga had 4 P at 2.36 Å. At a charge of 0, it has 4 P at 2.32 to 2.40 Å, where Ga had 4 P at 2.36 Å. At a charge of −1, with one unpaired electron and 45% of the atoms' spin on one P, it has 3 P at 2.31 Å, where Ga had 4 P at 2.36 Å, and lies 1.0 Å off the site."]}, "run_times": {"this_property": ["Our DFT code, r²SCAN single point (16 atoms, 3×3×3 k-mesh): 6 s on 4 vCPUs (AMD EPYC).", "Our DFT code, HSE06 single point with band energies (16 atoms, 3×3×3 k-mesh, bands at 2 k-points): 29 s on 16 vCPUs (AMD EPYC).", "Our DFT code, r²SCAN single point with band energies (16 atoms, 4×4×4 k-mesh, bands at 4 k-points): 12 s on 4 vCPUs (AMD EPYC).", "Our DFT code, r²SCAN DFPT Γ-point phonons, permittivity and Born charges with their ground state (16 atoms, 4×4×4 k-mesh, 4×4×4 k-mesh for the density and further k-points of its own for the field's response): 49 s on 16 vCPUs (AMD EPYC).", "pydefect, finite-size charge corrections, 20 runs: 2 to 3 s each on 4 vCPUs, summing to 41 s.", "Its runs, timed or not, include those on the perfect crystal, and the semilocal search for the defect's structures."]}}